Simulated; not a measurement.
{"formula": "EuF2", "space_group": "Fm-3m", "property": "the elastic constants, and the bulk, shear and Young's moduli", "method": {"name": "small strains, starting from the crystal as relaxed in r²SCAN+D3", "program": "our DFT code", "run_in": "r²SCAN+D3", "as_run": ["Our DFT code strained the relaxed crystal, in r²SCAN+D3."], "in_general": "The cell is strained slightly along each independent direction, its atoms are relaxed, and the elastic constants are read from the stresses, in the ground state's own method and magnetic order. The moduli are Hill's means for a dense polycrystal at 0 K. They say how a perfect crystal gives at first, and nothing of when it yields or breaks. Our DFT code, VASP or ABINIT gives the forces and stresses, and our own scripts fit the constants to them. Outside our DFT code they also relax the atoms, and they correct VASP's stress for its cutoff.", "caveats": ["The ground state's runs didn't search the filling of the open d or f shell, so a state of lower energy, perhaps with a gap, may have been missed."]}, "notes": ["Our DFT code strained the relaxed crystal, in r²SCAN+D3."], "values": {"bulk_modulus_in_GPa": 79, "shear_modulus_in_GPa": 33, "Young's_modulus_in_GPa": 87}, "structure": {"cell": {"a": 5.788}, "sites": [["Eu", "4a", 0, 0, 0], ["F", "8c", 0.25, 0.25, 0.25]], "relaxed_in": "r²SCAN+D3", "starting_structure": "a measured one from the Crystallography Open Database"}, "notes_on_the_results": {"notes": ["Elastic constants in GPa (atoms relaxed under strains of about 2%): C₁₁ = 126, C₁₂ = 55.5, C₄₄ = 31.8.", "A polycrystal, by Hill's mean: bulk modulus 79.1 GPa, shear modulus 33.2 GPa, Young's modulus 87.3 GPa, Poisson's ratio 0.32."]}, "run_times": {"this_calculation": ["Our DFT code, r²SCAN+D3 relaxation in a fixed cell for the elastic constants, 3 runs (3 atoms, 18×18×18 k-mesh, spin-polarised): from 9 s (1 step) to 2.5 min (3 steps) on 16 vCPUs (Intel Xeon), summing to 3.6 min."]}}